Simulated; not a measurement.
{"title": "HF breaking the Si–N back bond (to *N) of (*N)₂(*NH)SiF, on β-Si₃N₄(0001) with 6.0 F and 6.0 NH per nm²", "sort": "cleavage of a back bond", "process": "chemical etching, by neutral molecules or atoms in a vacuum, with no ions, light or solvent", "equation": "(*N)₂(*NH)SiF + HF(g) → (*N)(*NH)SiF₂ + *NH", "notation": "A star marks an atom that is bound to the rest of the solid, a dot a dangling bond, and (g) one molecule or atom in the gas.", "surface": "β-Si₃N₄(0001) with 6.0 F and 6.0 NH per nm².", "molecules": ["HF, hydrogen fluoride"], "series": [{"series": "A molecule breaks one of a surface atom's bonds (the proton's relay: none; the surface: β-Si₃N₄(0001) with 6.0 F and 6.0 NH per nm²; the site: 1; the bond: to *N (a back bond); the atom's end groups: F; the atom's bonds to the solid: 3)", "what_changes": "the etchant", "here": "HF"}, {"series": "A molecule breaks one of a surface atom's bonds (the etchant: HF; the surface: β-Si₃N₄(0001) with 6.0 F and 6.0 NH per nm²; the site: 1; the bond: to *N (a back bond); the atom's end groups: F; the atom's bonds to the solid: 3)", "what_changes": "the proton's relay", "here": "none"}, {"series": "A molecule breaks one of a surface atom's bonds (the etchant: HF; the proton's relay: none; the surface: β-Si₃N₄(0001) with 6.0 F and 6.0 NH per nm²; the site: 1; the atom's end groups: F; the atom's bonds to the solid: 3; the kind of bond: one to the solid)", "what_changes": "the bond", "here": "to *N (a back bond)"}, {"series": "A molecule breaks one of a surface atom's bonds (the etchant: HF; the proton's relay: none; the atom's end groups: F; the atom's bonds to the solid: 3; the kind of bond: one to the solid)", "what_changes": "the surface and its site, and where an atom has unlike bonds the one that breaks", "here": "β-Si₃N₄(0001) with 6.0 F and 6.0 NH per nm²; site 1; (*N)₂(*NH)SiF; bond to *N (a back bond)"}, {"series": "A molecule breaks one of a surface atom's bonds (the etchant: HF; the proton's relay: none; the surface: β-Si₃N₄(0001) with 6.0 F and 6.0 NH per nm²; the site: 1; the atom's end groups at first: F; the kind of bond: one to the solid; the earlier steps' gas: HF)", "what_changes": "the number of earlier steps on that atom, and where an atom has unlike bonds the one that breaks", "here": "0, (*N)₂(*NH)SiF, bond to *N (a back bond)"}, {"series": "A molecule breaks one of a surface atom's bonds (the etchant: HX; the proton's relay: none; the surface: β-Si₃N₄(0001) with 6.0 X and 6.0 NH per nm²; the site: 1; the bond: to *N (a back bond); the atom's end groups: X; the atom's bonds to the solid: 3)", "what_changes": "the halogen X", "here": "F"}], "method": {"slab": "The slab was cut from the bulk crystal, with five atomic planes. Its lowest layers are held at the bulk's places, and their cut bonds are capped with H. Its top was annealed with the learned potential PET-MAD-S 1.6, and r²SCAN+rVV10 then chose among several forms. For this record DFT relaxed all but the 60 held atoms of the slab's 141 (Si₄₅N₆₀H₂₇F₉), in a periodic cell of 13.16 by 13.16 Å at 120° (1.50 nm²) that is 22.5 Å high. The cell's sides and the held atoms' places were set beforehand, with our DFT code, another plane-wave PAW code.", "dft": "Plane-wave PAW DFT in VASP 6.6.1, with a cutoff of 500 eV, the Γ point alone, Gaussian smearing of 0.01 eV and a dipole correction. Each gas is one molecule in a box, at the same cutoff. The PAW datasets are VASP's F_GW_new, H_GW, N_GW_new and Si, whose projectors are applied in real space on slabs. Structures were converged on r²SCAN+rVV10's own forces, to 0.03 eV/Å unless a doubt says otherwise, by our optimiser, in which a learned potential only chooses the next point. A few later relaxations took BFGS steps instead. Each energy is then a single point from a fresh start, with its total moment held at a whole number. Where a closed shell on a slab had orbitals that polarise easily, or a narrow gap, a start with opposed moments was tried too, and a triplet if that won, if the gap was narrow or, in r²SCAN+rVV10, if one atom had filled and empty levels close together. A molecule with a small gap was tried at other total moments. Other methods began from r²SCAN+rVV10's moments, and on a slab kept an open shell's total. The lowest state is given, and that search can miss a lower one. The values in HSE06-D3(BJ), rev-vdW-DF2 and RPBE are such single points on r²SCAN+rVV10's structures, and not those methods' own minima or saddles. RPBE has no dispersion term, so can put a state that dispersion binds, as it does a large adsorbed molecule, far too high. Short launches in RPBE start each run, seed its spins, and print the charges of r²SCAN+rVV10's orbitals, which they then hold still. Their energies and forces, of which VASP can warn, aren't used. HSE06's exact exchange is on VASP's coarser grid (PRECFOCK = Fast), which by an estimate puts about 1% of such cases off by 0.02 to 0.05 eV, or over 10% of a small value.", "search": "Paths were searched with the potential PET-MAD (PET-MAD-S 1.6, learned from r²SCAN without spin), with D3(BJ) added. From 2 choices of reacting atoms it relaxed 96 poses with the bonds half made, tried to climb from 2 of them to saddles, and drove the bonds from 10 other starts, and found 8 paths, repeats included. 4 of the lowest paths were then tried in DFT. The record gives one that runs downhill from the gas if there is one, and otherwise the lowest, preferring those without side reactions. Each saddle has a negative curvature in DFT, and was followed down on both sides. A lower path, or another reaction altogether, may exist. Any barrier between the gas and the path's start wasn't searched for in DFT. Beside those counts, a second search from 22 new starts, with another learned potential, offered DFT two further paths. The lowest product was also sought by a second search, from new starts. DFT also relaxed an adsorbed form that was built from a like step's. That gave the adsorbed complex.", "clusters": "A value “on a cluster” is the slab's in HSE06-D3(BJ), plus the named method's less HSE06-D3(BJ)'s on H11F2N3Si3, which is cut from each structure around the reacting atoms, with H on its 9 cut bonds. A gas is its own cluster. Those runs are PySCF's, all-electron and scalar-relativistic (X2C), with density fitting and no counterpoise correction. The functionals are in x2c-TZVPPall with added diffuse functions, and the VV10 and rVV10 terms are evaluated on densities that were converged without them. CCSD(T) is on restricted Hartree–Fock orbitals in x2c-TZVPPall, with a frozen core, and without the empty natural orbitals that MP2 and HSE06 hardly fill. MP2 adds those orbitals and the step to x2c-QZVPPall with diffuse functions, without extrapolating. Whatever the cluster leaves out, such as most of a molecule's binding by dispersion, stays the hybrid's. In six steps of deposition, ωB97M-V's values on a cluster lay a mean 0.07 eV (6%) from its values on the whole slab in our DFT code, mostly binding more, and 0.19 eV (25%) for one adsorption.", "zero_point_terms": "They are harmonic, from the vibrations of 10 atoms at and around the reacting bonds, with all the others held. DFT's are from central differences of 0.03 Å, which soften the turning of an X–H, so that a free H₂'s or HF's reads up to about 200i cm⁻¹. "}, "known_errors": ["Where 17 saddles from the same search were set against experiments, mostly for small molecules on silicon and metals, r²SCAN+rVV10's energy from the gas was off by 0.38 eV on average (70% of their mean size), and too low in 16. Against seven measured activation energies of eliminations from silanes, halodisilanes and germanes in the gas, r²SCAN+rVV10 with zero-point terms was off by 0.18 eV on average (8%), and missed our mark on the changes between like reactions (0.28 eV off, or about 100% of their mean size). On those molecules ωB97M-V (7%) and CCSD(T) (5%) met our marks. The highest step of one atom's removal didn't predict the measured activation energies of eight whole etches of Si and SiO₂, and missed our mark. Three of those, all by halogens or their atoms, had a stage for which no path to a stable product was found, and the other five were off by 0.8 eV on average (about 80%). These checks, and any counts of repeated searches, are from calculations in our DFT code, another code. The quickest 26 of 28 steps that were searched afresh in both codes had the same sort of outcome, though in one a search found only a part of the path. Their r²SCAN+rVV10 barriers and other energies differed by a mean 0.018 eV (under 2%), and by at most 0.05 eV but for two reaction energies (0.13 and 0.28 eV), whose searches probably found different products. The other 2 weren't compared.", "In a random 44 steps with a whole barrier, a harder search from another seed moved that by a mean 0.04 eV (3%), and lowered no highest saddle by over 0.05 eV, but in two it found only a barrier 0.3 or 0.5 eV (5 or 48%) higher. Of eight with a partial or stray path, it lowered one by 1.05 eV (75% of those barriers' mean). Of 11 with no barrier, it gave a saddle in one. ", "Energies are electronic ones, extrapolated to no smearing, with no zero-point, thermal or entropy terms and no spin–orbit coupling. They hold for this slab and coverage, and the slab's size wasn't varied for this case."], "reacting_bonds": {"mechanism_searched": "The reacting Si atom gains F, and the N atom from which it parts gains H.", "site_and_mechanism": "directly", "bonds_to_form": ["Si85–F142", "N94–H143"], "bonds_to_break": ["F142–H143", "Si85–N94"]}, "outcome": "Two saddles were found on the path.", "values": [{"quantity": "barrier", "definition": "The energy of saddle 1 less that of the adsorbed complex. It's the path's largest rise from a minimum to a later saddle. The path itself starts 0.17 eV above the latter, and no barrier between those two was calculated.", "eV": {"r²SCAN+rVV10": 1.24, "CCSD(T) on a cluster": null, "HSE06-D3(BJ)": 1.35, "rev-vdW-DF2": 1.19, "RPBE": 1.37, "ωB97M-V on a cluster": null}, "agreement": "The slab's 3 methods with dispersion span 0.16 eV, or 13% of r²SCAN+rVV10's value.", "zero_point_term_to_add_eV": {"r²SCAN+rVV10": -0.05}}, {"quantity": "saddle's energy from the gas", "definition": "The energy of saddle 1 less that of the reactants apart. It's negative where the saddle lies below the gas's level.", "eV": {"r²SCAN+rVV10": 0.84, "CCSD(T) on a cluster": 1.16, "HSE06-D3(BJ)": 1.03, "rev-vdW-DF2": 0.87, "RPBE": 1.35, "ωB97M-V on a cluster": 1.04}, "agreement": "The slab's 3 methods with dispersion agree on the sign, and span 0.19 eV, or 23% of r²SCAN+rVV10's value. RPBE, without dispersion, has the same sign as r²SCAN+rVV10.", "zero_point_term_to_add_eV": {"r²SCAN+rVV10": 0.02}}, {"quantity": "reverse barrier", "definition": "The energy of saddle 1 less that of the path's end. It's the largest such rise on the way back from the path's end.", "eV": {"r²SCAN+rVV10": 0.83, "CCSD(T) on a cluster": 0.98, "HSE06-D3(BJ)": 0.83, "rev-vdW-DF2": 0.65, "RPBE": 0.54, "ωB97M-V on a cluster": 0.91}, "agreement": "The slab's 3 methods with dispersion span 0.18 eV, or 22% of r²SCAN+rVV10's value.", "zero_point_term_to_add_eV": {"r²SCAN+rVV10": -0.1}}, {"quantity": "adsorption energy", "definition": "The energy of the adsorbed complex less that of the reactants apart. It's negative where the gas binds, before it reacts. Only places near the reacting sites were searched.", "eV": {"r²SCAN+rVV10": -0.39, "CCSD(T) on a cluster": null, "HSE06-D3(BJ)": -0.32, "rev-vdW-DF2": -0.32, "RPBE": -0.02, "ωB97M-V on a cluster": null}, "agreement": "The slab's 3 methods with dispersion agree on the sign, and span 0.07 eV, or 18% of r²SCAN+rVV10's value.", "zero_point_term_to_add_eV": {"r²SCAN+rVV10": 0.07}}, {"quantity": "reaction energy", "definition": "The energy of the path's end less that of the reactants apart. It's negative where the step releases energy. The product is the minimum in which this path ends, and may not be the lowest.", "eV": {"r²SCAN+rVV10": 0.01, "CCSD(T) on a cluster": 0.18, "HSE06-D3(BJ)": 0.2, "rev-vdW-DF2": 0.23, "RPBE": 0.8, "ωB97M-V on a cluster": 0.13}, "agreement": "The slab's 3 methods with dispersion agree on the sign, and span 0.22 eV.", "zero_point_term_to_add_eV": {"r²SCAN+rVV10": 0.12}}, {"quantity": "reaction energy to the lowest product found", "definition": "The same equation's energy, to the lowest product found, which was built from another halogen's product of this step, and relaxed by DFT. No path to that product was calculated. This case's series take this value. Its route or site: directly. In it N79 is bonded to H143, Si43 and Si67; Si85 is bonded to F142, F133, N99 and N94; F142 is bonded to Si85; H143 is bonded to N79.", "eV": {"r²SCAN+rVV10": -0.34, "HSE06-D3(BJ)": -0.14, "rev-vdW-DF2": -0.18, "RPBE": 0.08}, "agreement": "The slab's 3 methods with dispersion agree on the sign, and span 0.20 eV, or 59% of r²SCAN+rVV10's value. RPBE, without dispersion, has the opposite sign to r²SCAN+rVV10."}], "rate_constants": {"about": "log₁₀ of rates in s⁻¹ over one saddle at one site, by harmonic transition-state theory. Each takes its method's energies, and r²SCAN+rVV10's quantum vibrations of the atoms that the zero-point terms cover, with those under 50 cm⁻¹ raised to that. The spread is that of the methods with dispersion. It isn't the whole error, since tunnelling, other paths, anharmonic motion and the other atoms' entropy are left out. None is given where a barrier is too low for the theory, or from a molecule that the method binds by under 3kT. They haven't been checked against measurements, and aren't rates of growth or etching.", "tables": [{"of": "From the gas over saddle 1. It's for a free site and an ideal gas at 1 Torr, and holds while adsorbed molecules mostly desorb again. None is given where they would mostly fill the site.", "rates": [{"celsius": 25, "log10_per_second": {"r²SCAN+rVV10": -11.9, "CCSD(T) on a cluster": -17.2, "HSE06-D3(BJ)": -15.2, "rev-vdW-DF2": -12.5, "RPBE": -20.5, "ωB97M-V on a cluster": -15.3}, "spread_in_decades": 5.3}, {"celsius": 250, "log10_per_second": {"r²SCAN+rVV10": -5.9, "CCSD(T) on a cluster": -9.0, "HSE06-D3(BJ)": -7.8, "rev-vdW-DF2": -6.3, "RPBE": -10.8, "ωB97M-V on a cluster": -7.8}, "spread_in_decades": 3.1}, {"celsius": 600, "log10_per_second": {"r²SCAN+rVV10": -2.7, "CCSD(T) on a cluster": -4.5, "HSE06-D3(BJ)": -3.8, "rev-vdW-DF2": -2.9, "RPBE": -5.6, "ωB97M-V on a cluster": -3.8}, "spread_in_decades": 1.8}]}, {"of": "From the adsorbed complex over saddle 1. The molecule can desorb instead, so this doesn't rank gases by how readily they react.", "rates": [{"celsius": 25, "log10_per_second": {"r²SCAN+rVV10": -8.2, "HSE06-D3(BJ)": -10.0, "rev-vdW-DF2": -7.4, "RPBE": null}, "spread_in_decades": 2.6}, {"celsius": 250, "log10_per_second": {"r²SCAN+rVV10": 0.3, "HSE06-D3(BJ)": -0.8, "rev-vdW-DF2": 0.7, "RPBE": null}, "spread_in_decades": 1.5}, {"celsius": 600, "log10_per_second": {"r²SCAN+rVV10": 4.7, "HSE06-D3(BJ)": 4.1, "rev-vdW-DF2": 5.0, "RPBE": null}, "spread_in_decades": 0.9}]}, {"of": "Backwards from the path's end over saddle 1.", "rates": [{"celsius": 25, "log10_per_second": {"r²SCAN+rVV10": 0.1, "CCSD(T) on a cluster": -2.3, "HSE06-D3(BJ)": 0.1, "rev-vdW-DF2": 3.3, "RPBE": 5.0, "ωB97M-V on a cluster": -1.1}, "spread_in_decades": 5.6}, {"celsius": 250, "log10_per_second": {"r²SCAN+rVV10": 5.5, "CCSD(T) on a cluster": 4.1, "HSE06-D3(BJ)": 5.5, "rev-vdW-DF2": 7.3, "RPBE": 8.3, "ωB97M-V on a cluster": 4.8}, "spread_in_decades": 3.2}, {"celsius": 600, "log10_per_second": {"r²SCAN+rVV10": 8.3, "CCSD(T) on a cluster": 7.5, "HSE06-D3(BJ)": 8.3, "rev-vdW-DF2": 9.4, "RPBE": 10.0, "ωB97M-V on a cluster": 7.9}, "spread_in_decades": 1.9}]}]}, "notes": ["CCSD(T) on a cluster gave no energy for the adsorbed complex. That calculation wasn't run.", "ωB97M-V on a cluster gave no energy for the adsorbed complex. That calculation wasn't run."], "states": {"about": "All of these are r²SCAN+rVV10's, unless a key names another method. An atom's number is its place in the cell, and a bonded neighbour is any atom within about 1.3 times the sum of the covalent radii, which at a saddle can be a mere contact. Energies count from the surface before the step, with any arriving gas far away. An imaginary wavenumber is from DFT's curvature along a direction that the optimiser's model gave, so its size is roughly a lower limit. Stiff vibrations are the harmonic ones above 1300 cm⁻¹, of the atoms around the reacting bonds alone. A slab's gap and edges are those of the whole thin slab at its k-points, surface states and underside included, so they aren't the material's own. Where a molecule has no bound empty level, its LUMO is a state of its box. The dipole is the whole cell's, and is positive where its positive end is on top. Bader's charges are from VASP's smooth valence density, in basins that critic2 found, and in tests lay up to 0.23 e from those of our DFT code (about 6% of Si's, and 10% of H's). ", "in_order": [{"state": "the surface before the step", "is": "a minimum", "lengths_Å": {"Si85–N94": 1.71}, "stiff_vibrations_per_cm": [3535], "bonded_neighbours_Å": {"Si85": "F133 1.60, N99 1.69, N94 1.71, N79 1.72", "N94": "Si91 1.71, Si88 1.71, Si85 1.71"}, "bader_charges_e": {"Si85": 3.15, "N94": -2.32}, "gap_eV": {"r²SCAN+rVV10": 4.59, "HSE06-D3(BJ)": 5.01}, "band_edges_from_the_vacuum_eV": {"r²SCAN+rVV10": {"highest_filled": -6.26, "lowest_empty": -1.67}, "HSE06-D3(BJ)": {"highest_filled": -6.91, "lowest_empty": -1.9}}, "dipole_e_Å": -0.94}, {"state": "the arriving gas", "is": "a molecule of HF", "lengths_Å": {"F142–H143": 0.92}, "stiff_vibrations_per_cm": [4055], "bonded_neighbours_Å": {"F142": "H143 0.92", "H143": "F142 0.92"}, "bader_charges_e": {"F142": -0.77, "H143": 0.77}, "homo_lumo_gap_eV": {"r²SCAN+rVV10": 9.72, "HSE06-D3(BJ)": 10.73}}, {"state": "the adsorbed complex", "is": "a minimum off the path, the lowest that was found with the gas whole, which may lie at another site", "energy_eV": -0.39, "lengths_Å": {"F142–H143": 0.94, "H143–F136": 1.66, "F142–H131": 2.18}, "stiff_vibrations_per_cm": [3535, 3719], "bonded_neighbours_Å": {"H131": "N98 1.02", "F136": "Si88 1.61", "F142": "H143 0.94", "H143": "F142 0.94"}, "bader_charges_e": {"H131": 0.48, "F136": -0.86, "F142": -0.81, "H143": 0.8, "sum over the atoms from the gas": -0.01}, "gap_eV": {"r²SCAN+rVV10": 4.59, "HSE06-D3(BJ)": 5.01}, "dipole_e_Å": -1.02}, {"state": "the path's start", "is": "a minimum", "energy_eV": -0.22, "lengths_Å": {"Si85–F142": 3.55, "N94–H143": 1.98, "F142–H143": 0.93, "Si85–N94": 1.73}}, {"state": "saddle 1", "is": "a saddle", "energy_eV": 0.84, "lengths_Å": {"Si85–F142": 2.03, "N94–H143": 1.19, "F142–H143": 1.28, "Si85–N94": 1.83}, "angles_deg": {"H143–F142–Si85": 69, "N94–Si85–F142": 73, "F142–H143–N94": 137, "Si85–N94–H143": 79}, "imaginary_wavenumber_per_cm": 685, "stiff_vibrations_per_cm": [1338, 1810, 3522], "bonded_neighbours_Å": {"Si85": "F133 1.61, F142 2.03, N99 1.69, N79 1.78, N94 1.83", "N94": "H143 1.19, Si88 1.77, Si91 1.78, Si85 1.83", "F142": "Si85 2.03", "H143": "N94 1.19"}, "bader_charges_e": {"Si85": 3.16, "N94": -2.19, "F142": -0.79, "H143": 0.59, "sum over the atoms from the gas": -0.2}, "gap_eV": {"r²SCAN+rVV10": 4.61, "HSE06-D3(BJ)": 4.98}, "dipole_e_Å": -1.16}, {"state": "intermediate 1", "is": "a minimum", "energy_eV": 0.44, "lengths_Å": {"Si85–F142": 1.69, "N94–H143": 1.03, "F142–H143": 2.03, "Si85–N94": 1.89}}, {"state": "saddle 2", "is": "a saddle", "energy_eV": 0.63, "lengths_Å": {"Si85–F142": 1.65, "N94–H143": 1.03, "F142–H143": 2.99, "Si85–N94": 1.97}, "angles_deg": {"H143–F142–Si85": 52, "N94–Si85–F142": 119, "F142–H143–N94": 88, "Si85–N94–H143": 99}, "stiff_vibrations_per_cm": [3334, 3494], "bonded_neighbours_Å": {"Si85": "F142 1.65, F133 1.68, N99 1.76, N79 1.78, N94 1.97", "N94": "H143 1.03, Si91 1.83, Si88 1.83, Si85 1.97", "F142": "Si85 1.65", "H143": "N94 1.03"}, "bader_charges_e": {"Si85": 3.18, "N94": -2.0, "F142": -0.85, "H143": 0.47, "sum over the atoms from the gas": -0.38}, "gap_eV": {"r²SCAN+rVV10": 4.56, "HSE06-D3(BJ)": 4.97}, "dipole_e_Å": -0.96}, {"state": "the path's end", "is": "a minimum", "energy_eV": 0.01, "lengths_Å": {"Si85–F142": 1.59, "N94–H143": 1.01, "F142–H143": 3.86, "Si85–N94": 3.05}, "stiff_vibrations_per_cm": [3512, 3564], "bonded_neighbours_Å": {"Si85": "F142 1.59, F133 1.60, N99 1.69, N79 1.71", "N94": "H143 1.01, Si91 1.69, Si88 1.70", "F142": "Si85 1.59", "H143": "N94 1.01"}, "bader_charges_e": {"Si85": 3.19, "N94": -2.02, "F142": -0.87, "H143": 0.49, "sum over the atoms from the gas": -0.38}, "gap_eV": {"r²SCAN+rVV10": 4.61, "HSE06-D3(BJ)": 5.01}, "dipole_e_Å": -0.93}]}, "structures": {"about": "Positions in Å of the reacting groups and the atoms that hold them, with the vacuum along +z. The minima and saddles are r²SCAN+rVV10's. The slab is periodic in its plane, so two bonded atoms may be printed a cell apart.", "the path's start": "N79 2.00 1.40 11.53; Si85 1.54 2.21 12.98; Si88 3.90 4.03 12.98; Si91 1.14 5.16 12.98; N94 2.19 3.80 13.19; N99 -0.14 2.36 12.94; F133 2.05 1.38 14.25; F142 2.17 3.77 16.11; H143 2.19 3.79 15.17", "saddle 1": "N79 1.97 1.41 11.58; Si85 1.52 2.13 13.14; Si88 3.95 4.04 12.98; Si91 1.13 5.20 12.96; N94 2.22 3.82 13.26; N99 -0.15 2.29 12.95; F133 2.47 1.18 14.03; F142 1.16 2.80 15.03; H143 1.91 3.61 14.39", "saddle 2": "N79 1.91 1.35 11.59; Si85 1.46 1.91 13.22; Si88 3.98 4.02 12.97; Si91 1.10 5.11 12.97; N94 2.21 3.72 13.37; N99 -0.11 2.60 12.85; F133 2.88 1.35 13.93; F142 0.76 1.21 14.54; H143 2.25 3.80 14.40", "the path's end": "N79 1.83 1.21 11.55; Si85 0.99 1.31 13.04; Si88 3.96 4.04 13.03; Si91 1.15 5.22 13.02; N94 2.30 4.04 13.37; N99 -0.15 2.54 12.90; F133 1.95 1.46 14.30; F142 0.10 0.07 13.50; H143 2.05 3.36 14.08"}, "notes_on_the_results": {"doubts": ["The crystal's own narrow channels run straight through the slab, to its held back. Its lowest empty level lies at its back."]}, "run_times": ["search for the lowest product with the learned potential PET-MAD and D3(BJ) (143 atoms): 843 s on 16 vCPUs (AMD EPYC).", "search for the step's paths with the learned potential PET-MAD and D3(BJ) (143 atoms): 4,341 s on 16 vCPUs (AMD EPYC).", "starts for a second search with the learned potential PET-MAD and D3(BJ) (143 atoms): 410 s on 8 vCPUs (AMD EPYC).", "searches for saddles and their ends with a learned potential, and not DFT (143 atoms): 72 s on one shared H100.", "single points on a second search's paths with the learned potential PET-MAD and D3(BJ) (143 atoms): 93 s on 4 vCPUs (Intel Xeon).", "first guesses at the step's saddles with the learned potential PET-MAD and D3(BJ) (143 atoms): 327 s on 16 vCPUs (AMD EPYC).", "relaxations with a learned potential, and not DFT (143 atoms): 44 s on one shared H100.", "checks of the proposed structures with the learned potential PET-MAD and D3(BJ) (143 atoms): 22 s on 8 vCPUs (AMD EPYC).", "single points of a molecule or a capped cluster in HSE06-D3(BJ), ωB97M-V, r²SCAN+rVV10, in a triple-zeta basis, in PySCF, 5 runs (2 to 19 atoms): 10 to 140 s each on 8 vCPUs (AMD EPYC, Intel Xeon).", "CCSD(T) of a molecule or a capped cluster in a triple-zeta basis, with MP2 in a quadruple-zeta one, in PySCF, 4 runs (17 to 19 atoms): 223 to 565 s each on 16 vCPUs (AMD EPYC, Intel Xeon).", "CCSD(T) of a molecule or a capped cluster in a triple-zeta basis, with MP2 in a quadruple-zeta one, in PySCF (2 atoms): 10 s on 8 vCPUs (AMD EPYC)."]}